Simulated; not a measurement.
{"formula": "TlInSe2", "space_group": "I4/mcm", "property": "spin–orbit splittings at the band edges", "method": {"name": "r²SCAN with spin–orbit coupling", "program": "dft", "known_error": "In our tests on 11 semiconductors with no atom heavier than tellurium, r²SCAN's split-off energies were typically 5% under the measured ones (in Carrier and Wei, arXiv:cond-mat/0403409), while its gaps are usually too narrow, and its spin splittings have had only one test against measurement (Sakano et al., arXiv:1205.3005)."}, "notes": ["The bands, and so the gap, were made self-consistent with spin–orbit coupling, with no atom moved.", "The crystal has an inversion, which with time reversal keeps every level twofold, so no band's spins are split.", "Coordinates of k are in the reciprocal axes of the conventional cell.", "The remaining notes are on the crystal's structure and ground state.", "Without spin–orbit coupling, a narrow gap in r²SCAN+rVV10 of a compound of Sb, Te, Hg or Tl can be too wide as well as too narrow.", "With spin–orbit coupling a gap in r²SCAN+rVV10 is usually too narrow, so it needn't be nearer the real one than the gap without."], "structure": {"cell": {"a": 8.06, "c": 6.858}, "sites": [["Tl", "4a", 0, 0, 0.25], ["In", "4b", 0, 0.5, 0.25], ["Se", "8h", 0.1736, 0.6736, 0]], "relaxed_in": "r²SCAN+rVV10", "starting_structure": "a measured one from the Crystallography Open Database"}, "values": {"r²SCAN_gap_without_the_coupling_eV": 0.95, "r²SCAN_gap_with_the_coupling_eV": 0.73, "valence_top_at": "zone-boundary point k = (1, 0, 0)", "conduction_bottom_at": "zone-boundary point k = (1, 0, 0)", "valence_spin_splitting_meV": 0, "valence_spin_splitting_coefficient_α_eV_Å": 0, "conduction_spin_splitting_meV": 0, "conduction_spin_splitting_coefficient_α_eV_Å": 0}, "measured": ["The measured band gap is 1.18 eV, at 300 K, taken here to be of the form with space group I4/mcm (quoted by Martynyuk-Lototska et al., Phase Transitions, 2019).", "A measured gap includes the effects of vibrations and of spin–orbit coupling, which usually narrow it, and an optical one is lower again by the exciton's binding. Where the gap is indirect, a value that isn't said to be direct or indirect may be the lowest direct gap.", "Measured: band gap 1.2 eV (indirect).", "Measured: band gap 1.1 eV."], "ground_state": {"method": "r²SCAN+rVV10", "program": "dft", "energy_above_hull_meV_per_atom": 0, "magnetic_order": "none"}, "notes_on_the_results": {"notes": ["Without the coupling, neither edge is a threefold level that lies clear of the other bands, so no split-off energy is given."]}, "run_times": {"this_property": ["r²SCAN single point, 2 runs (8 atoms): 4 s (45 k-points) and 6 s (192 k-points) on 4 vCPUs (AMD EPYC).", "r²SCAN single point with band energies, 2 runs (8 atoms, 5×5×5 k-mesh): 4 s (bands at 3 k-points) and 15 s (bands at 59 k-points) on 4 vCPUs (AMD EPYC).", "r²SCAN+SOC single point with band energies (8 atoms, 4×4×4 k-mesh, with a search for the band edges over many further k-points): 9 s on 16 vCPUs (AMD EPYC).", "Together these used 4.3 vCPU-minutes."]}}